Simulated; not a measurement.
{"formula": "Li3Pa2PuSe6", "space_group": "C2/m", "property": "relaxed structure and formation energy", "method": {"name": "r²SCAN", "program": "dft", "known_error": "On compounds of Pa to Cm in our tests, with or without rVV10, it missed over 50 measured formation enthalpies by 0.07 to 0.08 eV per atom and 147 volumes by 2.2% on average."}, "notes": ["A learned potential took the relaxation's first steps, and DFT finished it. No distortion of lower symmetry was looked for, except any that an order of spins or orbitals brings, so the crystal may be unstable against one.", "The values with spin–orbit coupling rest on a further run, with no atom moved and the spins started along c. All the others leave it out. With Pa to Cm we haven't tested the coupling's effect on the formation energy against measurement, and it can differ much between functionals and between programs.", "The hull is built from a list of measured and predicted phases of these elements, in the same method. Most of those were relaxed by a learned potential and then loosely by DFT, which in a few left the potential's cell as it was.", "In our tests the cohesive energies of Th to Cm missed by up to 1 eV per atom.", "The density takes Pu's mass number as 244.", "A label such as Li1 counts that element's sites, in the structure's order.", "Our list of phases has no other structure of this formula, so none was compared.", "Few compounds of Pa have been made, so a missing competing phase is likelier than usual.", "A partly filled 5f shell has several states in r²SCAN, and a calculation can end in one that is up to 0.1 eV per atom above the lowest, with another gap and another ranking of the magnetic orders.", "The moments on protactinium and plutonium are the spins alone, without the orbital moment, which opposes the spin and is usually as large or larger. The real moments on protactinium and plutonium, and their order, may be quite different, or they may vanish. With five 5f electrons plutonium's real moment is about 1 μB at most, and with six it is zero, so a larger spin here doesn't mean a larger real moment.", "Protactinium and plutonium have no stable isotopes, so this crystal is radioactive.", "Its band edges weren't searched for again with spin–orbit coupling, so its gap with that may be too wide. Its two gaps alone don't show whether spin–orbit coupling has inverted the bands.", "r²SCAN can choose the wrong magnetic order, or give one to a crystal that really has none."], "structure": {"cell": {"a": 7.033, "b": 12.168, "c": 7.056, "beta": 109.41}, "sites": [["Li", "2a", 0, 0, 0], ["Li", "4g", 0, 0.3335, 0], ["Pa", "4h", 0, 0.1657, 0.5], ["Pu", "2d", 0, 0.5, 0.5], ["Se", "4i", 0.2487, 0, 0.7634], ["Se", "8j", 0.2436, 0.1703, 0.2402]], "relaxed_in": "r²SCAN", "before_relaxation": {"source": "a calculated one from the Alexandria database", "space_group": "C2/m", "cell": {"a": 7.015, "b": 12.147, "c": 7.015, "beta": 109.48}, "sites": [["Li", "2a", 0, 0, 0], ["Li", "4g", 0, 0.334, 0], ["Pa", "4h", 0, 0.1659, 0.5], ["Pu", "2d", 0, 0.5, 0.5], ["Se", "4i", 0.249, 0, 0.7634], ["Se", "8j", 0.2438, 0.1698, 0.2398]]}}, "values": {"formation_energy_eV_per_atom": -1.595, "energy_above_hull_meV_per_atom": 26, "cohesive_energy_eV_per_atom": 4.59, "band_gap_eV": 0.12, "gap_is_direct": false, "least_direct_gap_eV": 0.16, "density_g_per_cm3": 7.0, "volume_Å3_per_atom": 23.73, "magnetic_order": "antiferromagnetic", "kind_of_order_is_decided_in_this_method": true, "net_moment_μB_per_formula_unit": 0.0, "formation_energy_with_spin_orbit_eV_per_atom": -1.583, "band_gap_with_spin_orbit_eV": 0.09, "dimensions_of_bonding": 3, "is_polar": false, "nearest_neighbours_Å": {"Li–Se": 2.79, "Pa–Se": 2.9, "Pu–Se": 2.95}, "neighbours": {"Li1": "6 Se (2 at 2.79 and 4 at 2.86 Å) [LiSe₆ octahedron]", "Li2": "6 Se (2 at 2.80, 2 at 2.84 and 2 at 2.86 Å) [LiSe₆ octahedron]", "Pa": "6 Se at 2.90 Å [PaSe₆ octahedron]", "Pu": "6 Se (4 at 2.95 and 2 at 2.96 Å) [PuSe₆ octahedron]", "Se1": "3 Li (1 at 2.79 and 2 at 2.84 Å), 2 Pa at 2.90 Å and 1 Pu at 2.96 Å", "Se2": "3 Li (1 at 2.80 and 2 at 2.86 Å), 2 Pa at 2.90 Å and 1 Pu at 2.95 Å"}, "lowest_mixture_of_other_formulas": [{"formula": "Pa2Se3", "space_group": "Pnma", "share_of_atoms": 0.347, "formation_energy_eV_per_atom": -1.596, "structure_is_by_analogy": true}, {"formula": "Li2Se", "space_group": "Fm-3m", "share_of_atoms": 0.292, "formation_energy_eV_per_atom": -1.429, "structure_is_from": "the Materials Project"}, {"formula": "Pu3Se4", "space_group": "I-43d", "share_of_atoms": 0.194, "formation_energy_eV_per_atom": -2.002, "structure_is_from": "the Materials Project"}, {"formula": "Li2PaSe3", "space_group": "Fddd", "share_of_atoms": 0.167, "formation_energy_eV_per_atom": -1.561, "structure_is_by_analogy": true}], "energy_above_that_mixture_meV_per_atom": 26}, "notes_on_the_results": {"notes": ["Through its 6 Se, each Li shares edges with 6 Li, 4 Pa and 2 Pu, and corners with 4 Pa and 2 Pu. Through its 6 Se, Pa shares edges with 6 Li, 3 Pa and 3 Pu, and corners with 6 Li. Through its 6 Se, Pu shares edges with 6 Li and 6 Pa, and corners with 6 Li.", "The formation energy is relative to bcc Li, tetragonal Pa, distorted δ-Pu (not its usual form, antiferromagnetic in r²SCAN, unlike the real metal) and trigonal Se.", "Its gap is called direct or indirect in the zone of the magnetic cell, which is twice as large as the crystal's primitive cell and folds its bands. r²SCAN puts the filled 5f levels of protactinium and plutonium too high and the empty ones too low, so the real gap may be much wider than r²SCAN's."]}, "run_times": {"relaxation_and_ground_state": ["The learned potential PET-OMat, first guess at the structure, which DFT may not use (12 atoms): 11 s on 4 vCPUs (AMD EPYC).", "r²SCAN single point (12 atoms, 36 k-points, spin-polarised): 2.8 min on 4 vCPUs (Intel Xeon).", "r²SCAN single point, 21 runs (spin-polarised): from 38 s (12 atoms, 144 k-points, light settings) to 18 min (24 atoms, 90 k-points, light settings) on 16 vCPUs, summing to 85 min.", "r²SCAN relaxation, 3 runs (spin-polarised): from 2.3 min to 9.9 min (both of those: 24 atoms, 32 k-points, 4 steps) on 16 vCPUs (Intel Xeon), summing to 16 min.", "r²SCAN relaxation (24 atoms, 72 k-points, spin-polarised, 7 steps): 26 min on 32 vCPUs (AMD EPYC).", "r²SCAN relaxation, with its SCF unconverged (24 atoms, 72 k-points, spin-polarised): 4.6 min on 16 vCPUs (Intel Xeon).", "r²SCAN single point with band energies, 4 runs (24 atoms, spin-polarised): from 86 s (24 k-points, bands at 10 k-points) to 4.2 min (75 k-points, bands at 62 k-points) on 16 vCPUs (Intel Xeon), summing to 9.8 min.", "r²SCAN+SOC single point with band energies (24 atoms, 24 k-points, bands at 10 k-points): 18 min on 16 vCPUs (Intel Xeon).", "Together these used 50 vCPU-hours."]}}